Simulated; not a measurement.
{"formula": "Ba2MgBiSb", "space_group": "Cmc2_1", "property": "point defect", "of": {"defect": "Ba vacancy", "site": ["Ba", "4a", 0, 0.033, 0]}, "method": {"name": "HSE06 supercell at one k-point, with the atoms held where r²SCAN+rVV10 left them after a search in PBEsol, and corrected for its size", "program": "VASP 6.6.1, with our DFT code for the band gap and the permittivities, and pydefect 0.10.1 for the correction", "known_error": "This sort of defect wasn't checked systematically, but donors' levels deeper than 0.1 eV were 0.3 eV from measured ones on average, and anion vacancies' 0.5 eV; it binds localised holes less deeply than our study in r²SCAN, by up to 2 eV in the widest gaps."}, "notes": ["Charges from +2 to −2 were calculated, in a supercell of 50 atoms whose images lie 12.8 Å apart. There, at one mean-value k-point, away from Γ, VASP relaxed 26 defect structures with PBEsol, and then, with r²SCAN+rVV10, the best at each charge that the defect held. A relaxation stops, often at its first step in the second functional, once it is predicted to gain under 4 meV more in the first or 8 meV in the second, and that gain is counted. One that runs out of steps may have up to 50 meV left. The size correction (after Kumagai and Oba) uses a static permittivity of 15.3 to 15.9 by axis. Of two sites it is on the one that is lowest at a charge of −2, by 0.20 eV in PBEsol. Its other charges were started only there, and on another site its levels may differ.", "At a charge of 0 or above, the vacancy's holes can bond the anions around it in many ways. So further starting structures brought those anions together, or moved one towards the empty site. The most promising new structures, if any, were also relaxed in r²SCAN+rVV10, and count where it finds them clearly lower. A still lower one isn't ruled out.", "The remaining notes are on the crystal's structure and ground state.", "The ground state's two gaps alone don't show whether spin–orbit coupling has inverted the bands.", "Without spin–orbit coupling, the gap in r²SCAN+rVV10 of a compound of Pb, Bi or Po can be far wider than the real one, as it is in PbTe and Bi₂Te₃.", "With spin–orbit coupling a gap in r²SCAN+rVV10 is usually too narrow, unless the bands are inverted, so it needn't be nearer the real one than the gap without."], "caution": "Some of these results are doubtful; see the notes after them.", "values": {"host_band_gap_eV": 1.19, "stable_charges": null, "transition_levels": [{"charges": "+2/-1", "above_valence_band_eV": null, "below_conduction_band_eV": null}, {"charges": "-1/-2", "above_valence_band_eV": 0.17, "below_conduction_band_eV": 1.02}]}, "structure": {"cell": {"a": 4.957, "b": 18.597, "c": 8.423}, "sites": [["Ba", "4a", 0, 0.033, 0], ["Ba", "4a", 0, 0.2022, 0.3171], ["Mg", "4a", 0, 0.4085, 0.145], ["Bi", "4a", 0, 0.1693, 0.7258], ["Sb", "4a", 0, 0.44, 0.7946]], "relaxed_in": "r²SCAN+rVV10", "starting_structure": "a calculated one from the Open Quantum Materials Database"}, "ground_state": {"method": "r²SCAN+rVV10", "program": "our DFT code", "energy_above_hull_meV_per_atom": 5, "magnetic_order": "none"}, "notes_on_the_results": {"notes": ["VASP then ran HSE06 on three of the defect's structures and on the perfect cell, with the atoms held. Those are the states that were stable in r²SCAN or might become so, and the hybrid hasn't tested any other charge. The valence-band top is the perfect cell's highest level, moved by r²SCAN's step from its k-point to the true top, and the gap of 1.2 eV is HSE06's by our DFT code. These values leave out spin–orbit coupling, which narrows the ground state's gap by 0.30 eV.", "As the Fermi level rises through the gap, the defect's charge seems to go from +2 to −1, then −2. (+2/−1) isn't settled: at a charge of 0, a further hole may well be held like the one before it, but this method can't show by how much. The charge of +2 may not be stable at all, since the state at a charge of 0 may lie lower. (−1/−2) lies 0.17 eV above the valence-band top and 1.02 eV below the conduction-band bottom.", "Counting from the valence-band top, the study from r²SCAN+rVV10's energies, in the same gap, has (+2/−1) unsettled at 0.07 eV; (−1/−2) at 0.27 eV. That study's energy at a charge of −1 isn't plain r²SCAN's, whose self-interaction tends to spread a carrier. The trapped hole's energy is taken from its orbital, as calculated in the same structure without that carrier. Not all of that study's levels are settled.", "At a charge of −2, its nearest Bi (at first 3.43 Å away) moves about 0.2 Å inwards, its 4 nearest Sb (at first 3.48 to 3.54 Å away) move about 0.05 Å outwards, its 4 nearest Mg (at first 3.60 to 4.03 Å away) move about 0.2 Å inwards, and its nearest Ba (at first 4.13 Å away) moves about 0.6 Å inwards. At a charge of −1, with one unpaired electron and 57% of the atoms' spin on one Bi, its nearest Bi (at first 3.43 Å away) moves about 0.5 Å inwards, its 4 nearest Sb (at first 3.48 to 3.54 Å away) move by under 0.05 Å on average, its 4 nearest Mg (at first 3.60 to 4.03 Å away) move by up to 0.3 Å inwards, and its nearest Ba (at first 4.13 Å away) moves about 0.4 Å inwards. At a charge of +2, one Bi atom nearby moves 3.1 Å, into the empty site, and then has 2 Sb at 3.07 Å and 4 Mg at 3.55 to 3.72 Å.", "These further numbers aren't settled. By HSE06's own states, at +2, −1 and −2, (+2/−1) lies 0.16 eV above the valence-band top.", "At a charge of +2 it has in effect become Bi on Ba's site beside a vacancy of Bi. No barrier to that change was calculated, so a plain vacancy may persist, with other levels. Only the nearest neighbours are listed, so longer bonds may be left out.", "Another form of this crystal is 1 meV per atom lower, so this one may be unstable to a distortion that this supercell can't hold."]}, "run_times": {"this_property": ["Our DFT code, r²SCAN single point, 2 runs (10 atoms): 15 s (24 k-points) and 37 s (144 k-points) on 4 vCPUs (AMD EPYC).", "Our DFT code, r²SCAN single point with band energies, 2 runs (10 atoms, 24 k-points): 18 s (bands at 9 k-points) and 37 s (bands at 47 k-points) on 4 vCPUs (AMD EPYC).", "Our DFT code, HSE06 single point with band energies (10 atoms, 48 k-points, bands at 2 k-points): 1.8 min on 32 vCPUs (AMD EPYC).", "Our DFT code, r²SCAN single point with band energies (10 atoms, 48 k-points, bands at 4 k-points): 18 s on 4 vCPUs (AMD EPYC).", "Our DFT code, r²SCAN DFPT Γ-point phonons, permittivity and Born charges with their ground state (10 atoms, 60 k-points, 225-point k-mesh for the density and further k-points of its own for the field's response): 2.5 min on 16 vCPUs (AMD EPYC).", "pydefect, finite-size charge corrections, 25 runs: 1 to 3 s each on 4 vCPUs, summing to 56 s.", "Its runs, timed or not, include those on the perfect crystal, and the semilocal search for the defect's structures."]}}